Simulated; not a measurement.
{"formula": "SrMn(PO4)2", "space_group": "C2/m", "property": "electric field gradients and quadrupole couplings", "method": {"name": "r²SCAN+U (U = 1.7 eV on Mn)", "program": "dft", "known_error": "In our tests on 74 crystals, none a known magnet or with a U, 83 quadrupole couplings lay typically 10% from the measured ones, but small ones can be far off, and in four salts with nearly degenerate d orbitals Fe's Mössbauer splittings were mostly 1.6 to 3 times too large."}, "notes": ["The gradients are for atoms at rest. Vzz is the tensor's principal value of largest size. A coupling is the size of eQVzz/h, for the isotope's tabulated quadrupole moment Q (Stone, IAEA, INDC(NDS)-0833, 2021). A site's number counts its element's sites in the structure's order.", "The gradients are those of the magnetic state, whose order, uneven filling of the orbitals or slight distortion can give a site a gradient or an asymmetry that the structure's symmetry forbids. Where it makes a site's atoms differ, the largest is given. An NQR line leaves out the hyperfine field of that order, which would split it.", "The remaining notes are on the crystal's structure and ground state.", "In our tests on oxides, the gap in r²SCAN with a U missed measured ones by 0.5 eV on average, and was about as often too wide as too narrow.", "r²SCAN+U can choose the wrong magnetic order, or give one to a crystal that really has none."], "values": {"sites": {"Sr": {"Vzz_1e21_V_per_m2": -7.9, "asymmetry": 0.22, "isotope": "87Sr", "quadrupole_coupling_size_MHz": 58.2, "highest_NQR_line_MHz": 9.67}, "Mn": {"Vzz_1e21_V_per_m2": -3.2, "asymmetry": 0.14, "Vzz_axis": "towards a neighbouring O", "isotope": "55Mn", "quadrupole_coupling_size_MHz": 25.5, "highest_NQR_line_MHz": 7.63}, "P": {"Vzz_1e21_V_per_m2": -2.73, "asymmetry": 0.09}, "O1": {"Vzz_1e21_V_per_m2": 11.5, "asymmetry": 0.49, "isotope": "17O", "quadrupole_coupling_size_MHz": 7.14, "highest_NQR_line_MHz": 2.05}, "O2": {"Vzz_1e21_V_per_m2": 7.61, "asymmetry": 0.13, "isotope": "17O", "quadrupole_coupling_size_MHz": 4.71, "highest_NQR_line_MHz": 1.41}, "O3": {"Vzz_1e21_V_per_m2": 10.5, "asymmetry": 0.59, "isotope": "17O", "quadrupole_coupling_size_MHz": 6.53, "highest_NQR_line_MHz": 1.85}}}, "structure": {"cell": {"a": 7.866, "b": 5.122, "c": 7.31, "beta": 94.16}, "sites": [["Sr", "2a", 0, 0, 0], ["Mn", "2c", 0, 0, 0.5], ["P", "4i", 0.3686, 0, 0.7062], ["O", "4i", 0.2338, 0, 0.5455], ["O", "4i", 0.3086, 0, 0.8976], ["O", "8j", 0.017, 0.2535, 0.3115]], "relaxed_in": "r²SCAN+U (U = 1.7 eV on Mn)", "starting_structure": "a calculated one from the Open Quantum Materials Database"}, "ground_state": {"method": "r²SCAN+U", "program": "dft", "energy_above_hull_meV_per_atom": 0, "magnetic_order": "antiferromagnetic"}, "notes_on_the_results": {"notes": ["By Löwdin's projections, Mn's d orbitals hold 4.88 electrons, and dxy + dx²−y² − (dxz + dyz)/2 − dz² is −0.01, with z along the axis of Vzz. These counts move charge from anions to cations, so they compare only between sites with like neighbours, and to about 0.03 electron. A positive imbalance makes Vzz more positive, but uneven p orbitals, which aren't counted, often outweigh it."]}, "run_times": {"this_property": ["r²SCAN+U single point with electric field gradients (24 atoms, 144 k-points, spin-polarised): 24 s on 16 vCPUs (AMD EPYC).", "r²SCAN+U single point (24 atoms, 144 k-points, spin-polarised): 34 s on 16 vCPUs (AMD EPYC).", "Together these used 15 vCPU-minutes."]}}